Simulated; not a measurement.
{"formula": "Mg2Ni2Zn", "space_group": "P4/mbm", "property": "orbital make-up of the electronic states", "method": {"name": "r²SCAN, with Löwdin's projections of the states", "program": "our DFT code", "known_error": "In our tests on 61 crystals, our DFT code and VASP agreed within 0.05 eV on a centre and 1 point on a share nine times in ten, but another choice of orbitals often changes a share by 10 to 60% of itself, and typically moves a centre by 0.1 eV, or by 0.3 for an early metal's d and 0.7 for a metal's p."}, "notes": ["Our DFT code projects the states on free atoms' orbitals, made orthogonal by Löwdin's method, and our own script averages over energy, so counts and shares are approximate.", "A shell's centre is the mean energy of the middle 80% of its filled states, over all its element's atoms, and its marks are the means around their 10% and 90% points. Its count includes its share of the bonds, so a formally empty shell has one too.", "In our tests against measurement (in arXiv:1505.05245 and arXiv:2007.11150), r²SCAN put the d states of Zn and Cd 1.6 to 3.2 eV too high.", "Energies are from the Fermi level, and states are counted down to −12 eV, or −17 for Zn 3d. A shell may have gaps between its marks, so its centre is a mean and needn't be a level. Weight in a distant band can pull a mark far out, and the centre too.", "Densities of states are of both spins, and are converged to about 5%, except beside narrow peaks and in dips. Those at the Fermi level are averaged over about 0.1 eV, so beside a steep edge they take in its tail."], "caution": "Some of these results are doubtful; see the notes after them.", "values": {"filled_shells": {"Ni 3d": {"electrons_per_atom": 9.1, "centre_eV": -1.91, "lower_mark_eV": -3.0, "upper_mark_eV": -1.0}, "Zn 3d": {"electrons_per_atom": 10.0, "centre_eV": -7.42, "lower_mark_eV": -7.6, "upper_mark_eV": -7.3}}, "states_at_the_fermi_level_per_eV_per_atom": 0.63, "mean_states_per_eV_per_atom_in_ranges_from_the_fermi_level": {"−1.5 to 0 eV": 0.84, "−0.3 to 0 eV": 0.55, "0 to 0.3 eV": 0.52, "0 to 1.5 eV": 0.37}, "shares_at_the_fermi_level_percent": {"Ni 3d": 51, "Zn 3d": 1, "the rest": 48}, "states_at_the_fermi_level_per_eV_per_atom_of_its_element": {"Ni 3d": 0.81, "Zn 3d": 0.016}}, "structure": {"cell": {"a": 6.086, "c": 3.993}, "sites": [["Mg", "4g", 0.1695, 0.6695, 0], ["Ni", "4h", 0.3666, 0.8666, 0.5], ["Zn", "2b", 0, 0, 0.5]], "relaxed_in": "r²SCAN", "starting_structure": "a calculated one from the Alexandria database"}, "ground_state": {"method": "r²SCAN", "program": "our DFT code", "energy_above_hull_meV_per_atom": 73, "magnetic_order": "none"}, "notes_on_the_results": {"notes": ["Within 1.5 eV of the Fermi level the density of states, per eV and atom and averaged over about 0.1 eV, is highest (1.94) at −1.30 eV. It stays above half of that from −2.78 to −0.88 eV, which reaches beyond those 1.5 eV. Within 1.5 eV of the Fermi level it is lowest (0.18) at −0.60 eV.", "The rest of the states lies in shells that aren't named, such as most elements' outer s, or in no orbital, as between the atoms. At the Fermi level it is so large that the named shells are a poor description. Most metals' empty p shells aren't projected on, so their neighbours' counts and shares take in part of that weight."]}, "run_times": {"this_property": ["Our DFT code, r²SCAN single point with density of states (10 atoms, 324 k-points, 2,057-point k-mesh for the density of states): 16 s on 16 vCPUs (Intel Xeon)."]}}